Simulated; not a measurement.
{"formula": "Cu2O3", "space_group": "Fdd2", "property": "point defect", "of": {"defect": "interstitial Li"}, "method": {"name": "r²SCAN supercell at one k-point, searched from several starting structures in PBEsol, corrected for its size, and set against HSE06's band edges", "program": "VASP 6.6.1, with our DFT code for the band edges and the permittivity, and pydefect 0.10.1 for the correction"}, "notes": ["Charges from +1 to −1 were calculated, in a supercell of 80 atoms whose images lie 9.6 Å apart. There, at one mean-value k-point, away from Γ, VASP relaxed eight defect structures with PBEsol, and then, with r²SCAN, the best at each charge that the defect held. A relaxation stops, often at its first step in the second functional, once it is predicted to gain under 4 meV more in the first or 8 meV in the second, and that gain is counted. One that runs out of steps may have up to 50 meV left. The size correction (after Kumagai and Oba) uses a static permittivity of 11.3 to 17.8 by axis, from our DFT code's perturbation theory with r²SCAN. That functional gives this crystal a direct gap of only 0.42 eV, so the permittivity is a rough one, from a coarse k-mesh that avoids the points of high symmetry.", "Only its likeliest places were calculated, so a lower one may have been missed. Only the nearest neighbours are listed, so longer bonds may be left out."], "caution": "Some of these results are doubtful; see the notes after them.", "values": {"host_band_gap_eV": 1.54, "stable_charges": [1, 0], "further_charges_may_be_stable": true, "transition_levels": [{"charges": "+1/0", "above_valence_band_eV": null, "below_conduction_band_eV": null}], "formation_energy_with_fermi_level_at_valence_band_top_eV": {"+1": -0.41, "0": null}, "formation_energy_with_fermi_level_in_mid_gap_eV": 0.36, "growth_for_these_energies": {"chemical_potentials_from_elements_at_0_K_eV": {"Li": -3.56}, "in_equilibrium_with": ["the phases into which the crystal would decompose, in its place", "solid Cu₃O₄ (structure by analogy)", "solid LiCuO₂ from OQMD"]}}, "structure": {"cell": {"a": 9.577, "b": 11.875, "c": 3.446}, "sites": [["Cu", "16b", 0.1165, 0.2031, 0], ["O", "8a", 0, 0, 0.0763], ["O", "16b", 0.018, 0.3318, 0.1223]], "relaxed_in": "r²SCAN", "starting_structure": "a calculated one from the Alexandria database"}, "ground_state": {"method": "r²SCAN", "program": "our DFT code", "energy_above_hull_meV_per_atom": 73, "magnetic_order": "none"}, "notes_on_the_results": {"notes": ["Aligned by the mean electrostatic potential, HSE06's valence-band top lies 0.88 eV below r²SCAN's, and its conduction-band bottom 0.31 eV above r²SCAN's, whose gap is 0.36 eV with the supercell's settings. Unless it is said below, a deep level stays put while those edges move, so its depth changes by that edge's shift.", "The level (+1/0) isn't settled: at a charge of 0, not every starting structure settled in the search for a distortion that traps its electron. It isn't known whether the defect can turn negative.", "At a charge of +1, it has 5 O at 1.90 to 2.29 Å, and one Cu atom has moved 1.1 Å away from it.", "By these energies the crystal can't form from O₂ at 1000 K and 1 bar (−1.10 eV for O), so, of the growths that its competing phases allow, the one that needs the least of that gas is taken, whether or not it is the best. These energies put the crystal 71 meV per atom above its competing phases of other formulas, so it is taken as level with them, which narrows the chemical potentials' range or fixes them. From its element at 0 K, whatever else that would form, it costs 3.56 eV less.", "These further numbers aren't settled. With a calculated band mass of 1.1 free-electron masses, a hydrogen-like model would bind the electron at a charge of 0 by roughly 0.067 eV.", "These numbers aren't settled, and are only for information. With the Fermi level at the valence-band top, the formation energy came out at 1.07 eV or less at a charge of 0. A bound isn't a run's energy, but that of the next charge with a weakly bound carrier added.", "With the Fermi level less than 0.41 eV above the valence-band top its energy is below zero, so it would form until it had pushed the Fermi level back. No growth is in equilibrium with so unstable a crystal. Its own atoms' chemical potentials are on average 0.07 eV higher than those that are used, and one element's may be many times that, which would shift the formation energies, but not the levels.", "The remaining notes are on the crystal's structure and ground state.", "In r²SCAN, a gap as narrow as this crystal's is often half the real one, or less."], "on_the_method": {"known_error": "This sort of defect wasn't checked systematically, but donors' levels deeper than 0.1 eV were 0.4 eV from measured ones on average, and anion vacancies' 0.6 eV; formation energies were 0.5 eV off for Schottky and Frenkel pairs, nearly all in halides, and a like calculation of neutral oxygen vacancies was 0.8 eV off."}}, "run_times": {"this_property": ["Our DFT code, r²SCAN single point (10 atoms, 160 k-points): 12 s on 4 vCPUs (Intel Xeon).", "Our DFT code, HSE06 single point with band energies (10 atoms, 192 k-points, bands at 3 k-points): 3.2 min on 16 vCPUs (Intel Xeon).", "Our DFT code, r²SCAN single point with band energies (10 atoms, 192 k-points, bands at 4 k-points): 13 s on 4 vCPUs (Intel Xeon).", "Our DFT code, r²SCAN DFPT permittivity and Born charges with their ground state (10 atoms, 81 k-points): 12 min on 4 vCPUs (Intel Xeon).", "Our DFT code, r²SCAN DFPT Γ-point phonons with their ground state (10 atoms, 81 k-points): 15 min on 16 vCPUs (AMD EPYC).", "pydefect, finite-size charge corrections, 8 runs: 2 to 3 s each on 4 vCPUs, summing to 18 s.", "Its runs, timed or not, include those on the perfect crystal, and any on an element, but not those behind its hull of competing phases."]}}